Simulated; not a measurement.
{"formula": "C22H16N6O10Zn", "space_group": "P-1", "property": "electric field gradients and quadrupole couplings", "method": {"name": "r²SCAN+rVV10", "program": "dft", "known_error": "In our tests on 74 crystals, 83 quadrupole couplings of various elements lay typically 10% from the measured ones, and within 25% four times in five, though small ones can be far off."}, "notes": ["The gradients are for atoms at rest. Vzz is the tensor's principal value of largest size. A coupling is the size of eQVzz/h, for the isotope's tabulated quadrupole moment Q (Stone, IAEA, INDC(NDS)-0833, 2021). A site's number counts its element's sites in the structure's order.", "Our tests had no ²H, and no ¹⁴N in a molecule. Where water or a CH₃, NH₃ or NH₄ group turns, a measured coupling is an average, and can be far smaller.", "The remaining notes are on the crystal's structure and ground state.", "In a crystal of molecules, the gap in r²SCAN+rVV10 was typically 35 to 45% narrower than by G₀W₀ in our tests."], "caution": "Some of these results are doubtful; see the notes after them.", "structure": {"cell": {"a": 6.804, "b": 7.874, "c": 10.198, "alpha": 96.14, "beta": 91.23, "gamma": 94.56}, "sites": [["Zn", "1a", 0, 0, 0], ["C", "2i", 0.0255, 0.8266, 0.2303], ["C", "2i", 0.0261, 0.7241, 0.3333], ["C", "2i", 0.0663, 0.4393, 0.6879], ["C", "2i", 0.1337, 0.9911, 0.2713], ["C", "2i", 0.1433, 0.8234, 0.4471], ["C", "2i", 0.1431, 0.3773, 0.9102], ["C", "2i", 0.1524, 0.4891, 0.8132], ["C", "2i", 0.2072, 0.9926, 0.4001], ["C", "2i", 0.274, 0.254, 0.2484], ["C", "2i", 0.3226, 0.1355, 0.4557], ["C", "2i", 0.3551, 0.2682, 0.376], ["O", "2i", 0.1793, 0.7767, 0.5538], ["O", "2i", 0.2602, 0.9093, 0.9327], ["O", "2i", 0.4091, 0.6886, 0.0827], ["O", "2i", 0.4433, 0.6436, 0.2878], ["O", "2i", 0.4454, 0.1133, 0.7738], ["N", "2i", 0.0535, 0.2173, 0.8893], ["N", "2i", 0.1611, 0.1146, 0.1938], ["N", "2i", 0.4691, 0.7388, 0.1994], ["H", "2i", 0.0733, 0.5278, 0.6133], ["H", "2i", 0.2105, 0.4178, 1.0066], ["H", "2i", 0.2257, 0.6163, 0.8364], ["H", "2i", 0.3024, 0.3588, 0.189], ["H", "2i", 0.3381, 0.8447, 0.9895], ["H", "2i", 0.3476, 0.9864, 0.8856], ["H", "2i", 0.3851, 0.1449, 0.5553], ["H", "2i", 0.4456, 0.3839, 0.4115]], "relaxed_in": "r²SCAN+rVV10", "starting_structure": "a measured one from the Crystallography Open Database"}, "values": {"sites": {"Zn": {"Vzz_1e21_V_per_m2": 4.16, "asymmetry": 0.29, "isotope": "67Zn", "quadrupole_coupling_size_MHz": 12.3, "highest_NQR_line_MHz": 3.62}, "C1": {"Vzz_1e21_V_per_m2": 2.99, "asymmetry": 0.61}, "C2": {"Vzz_1e21_V_per_m2": 2.45, "asymmetry": 0.42}, "C3": {"Vzz_1e21_V_per_m2": 4.38, "asymmetry": 0.16}, "C4": {"Vzz_1e21_V_per_m2": 3.0, "asymmetry": 0.54}, "C5": {"Vzz_1e21_V_per_m2": 4.41, "asymmetry": 0.04}, "C6": {"Vzz_1e21_V_per_m2": 3.3, "asymmetry": 0.89}, "C7": {"Vzz_1e21_V_per_m2": 3.18, "asymmetry": 0.18}, "C8": {"Vzz_1e21_V_per_m2": 2.34, "asymmetry": 0.46}, "C9": {"Vzz_1e21_V_per_m2": 3.4, "asymmetry": 0.82}, "C10": {"Vzz_1e21_V_per_m2": 4.5, "asymmetry": 0.2}, "C11": {"Vzz_1e21_V_per_m2": 3.15, "asymmetry": 0.1}, "O1": {"Vzz_1e21_V_per_m2": -17.9, "asymmetry": 0.37, "isotope": "17O", "quadrupole_coupling_size_MHz": 11.1, "highest_NQR_line_MHz": 3.24}, "O2": {"Vzz_1e21_V_per_m2": -13.4, "asymmetry": 0.66, "isotope": "17O", "quadrupole_coupling_size_MHz": 8.31, "highest_NQR_line_MHz": 2.33}, "O3": {"Vzz_1e21_V_per_m2": 21.6, "asymmetry": 0.77, "isotope": "17O", "quadrupole_coupling_size_MHz": 13.4, "highest_NQR_line_MHz": 3.68}, "O4": {"Vzz_1e21_V_per_m2": 21.0, "asymmetry": 0.99, "isotope": "17O", "quadrupole_coupling_size_MHz": 13.0, "highest_NQR_line_MHz": 3.44}, "O5": {"Vzz_1e21_V_per_m2": 21.7, "asymmetry": 0.75, "isotope": "17O", "quadrupole_coupling_size_MHz": 13.4, "highest_NQR_line_MHz": 3.7}, "N1": {"Vzz_1e21_V_per_m2": -6.6, "asymmetry": 0.08, "Vzz_axis": "at 56° to its shortest bond (to C)", "isotope": "14N", "quadrupole_coupling_size_MHz": 3.26, "highest_NQR_line_MHz": 2.51}, "N2": {"Vzz_1e21_V_per_m2": -7.28, "asymmetry": 0.17, "Vzz_axis": "at 55° to its shortest bond (to C)", "isotope": "14N", "quadrupole_coupling_size_MHz": 3.6, "highest_NQR_line_MHz": 2.85}, "N3": {"Vzz_1e21_V_per_m2": 0.44, "asymmetry": 0.33, "Vzz_axis": "at 87° to its shortest bond (to O)", "isotope": "14N", "quadrupole_coupling_size_MHz": 0.217, "highest_NQR_line_MHz": 0.181}, "H1": {"Vzz_1e21_V_per_m2": 2.71, "asymmetry": 0.02, "isotope": "2H", "quadrupole_coupling_size_MHz": 0.187, "highest_NQR_line_MHz": 0.141}, "H2": {"Vzz_1e21_V_per_m2": 2.83, "asymmetry": 0.06, "isotope": "2H", "quadrupole_coupling_size_MHz": 0.196, "highest_NQR_line_MHz": 0.15}, "H3": {"Vzz_1e21_V_per_m2": 2.8, "asymmetry": 0.06, "isotope": "2H", "quadrupole_coupling_size_MHz": 0.193, "highest_NQR_line_MHz": 0.148}, "H4": {"Vzz_1e21_V_per_m2": 2.8, "asymmetry": 0.06, "isotope": "2H", "quadrupole_coupling_size_MHz": 0.193, "highest_NQR_line_MHz": 0.148}, "H5": {"Vzz_1e21_V_per_m2": 3.24, "asymmetry": 0.12, "isotope": "2H", "quadrupole_coupling_size_MHz": 0.224, "highest_NQR_line_MHz": 0.174}, "H6": {"Vzz_1e21_V_per_m2": 3.21, "asymmetry": 0.13, "isotope": "2H", "quadrupole_coupling_size_MHz": 0.222, "highest_NQR_line_MHz": 0.174}, "H7": {"Vzz_1e21_V_per_m2": 2.67, "asymmetry": 0.0, "isotope": "2H", "quadrupole_coupling_size_MHz": 0.184, "highest_NQR_line_MHz": 0.138}, "H8": {"Vzz_1e21_V_per_m2": 2.89, "asymmetry": 0.05, "isotope": "2H", "quadrupole_coupling_size_MHz": 0.2, "highest_NQR_line_MHz": 0.152}}}, "ground_state": {"method": "r²SCAN+rVV10", "program": "dft", "energy_above_hull_meV_per_atom": 372, "magnetic_order": "none"}, "notes_on_the_results": {"notes": ["By Löwdin's projections, N1's p orbital along the axis of Vzz holds 1.58 electrons, and the two across it 1.20 each on average; N2's p orbital along the axis of Vzz holds 1.59 electrons, and the two across it 1.18 each on average; N3's p orbital along the axis of Vzz holds 0.98 electrons, and the two across it 1.07 each on average. These counts move charge from anions to cations, so they compare only between sites with like neighbours, and to about 0.03 electron. In our tests such counts followed large changes of a gradient, but not always those of about 10%.", "Where the asymmetry is near 1, Vzz's sign and axis say little.", "The remaining notes are on the crystal's structure and ground state.", "Its volume ends 7% smaller than in the measured structure from which it began. The calculation leaves out thermal and zero-point expansion."]}, "run_times": {"this_property": ["r²SCAN+rVV10 single point with electric field gradients (55 atoms, 72 k-points): 23 s on 16 vCPUs (AMD EPYC).", "r²SCAN+rVV10 single point (55 atoms, 72 k-points): 41 s on 16 vCPUs (AMD EPYC).", "Together these used 17 vCPU-minutes."]}}